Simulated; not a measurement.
{"formula": "Rb2C3O3N3H", "space_group": "Cmcm", "property": "orbital make-up of the electronic states", "method": {"name": "r²SCAN, with Löwdin's projections of the states", "program": "our DFT code", "known_error": "In our tests on 61 crystals, our DFT code and VASP agreed within 0.05 eV on a centre and 1 point on a share nine times in ten, but another choice of orbitals often changes a share by 10 to 60% of itself, and typically moves a centre by 0.1 eV, or by 0.3 for an early metal's d and 0.7 for a metal's p."}, "notes": ["Our DFT code projects the states on free atoms' orbitals, made orthogonal by Löwdin's method, and our own script averages over energy, so counts and shares are approximate.", "A shell's centre is the mean energy of the middle 80% of its filled states, over all its element's atoms, and its marks are the means around their 10% and 90% points. Its count includes its share of the bonds, so a formally empty shell has one too.", "Energies are from the valence-band top, and states are counted down to −12 eV, or −17 for Rb 4p. A shell may have gaps between its marks, so its centre is a mean and needn't be a level. Weight in a distant band can pull a mark far out, and the centre too.", "The shares of the highest filled and the lowest empty state are means over any states that are degenerate with them. Those within 0.3 eV can differ, since a flatter band nearby can outweigh that state.", "The rest of the states lies in shells that aren't named, such as most elements' outer s, or in no orbital, as between the atoms. Most metals' empty p shells aren't projected on, so their neighbours' counts and shares take in part of that weight.", "These states are calculated without spin–orbit coupling, which would split Rb 4p.", "The remaining notes are on the crystal's structure and ground state.", "The gap in r²SCAN is typically 20 to 30% too narrow, by our tests."], "caution": "Some of these results are doubtful; see the notes after them.", "structure": {"cell": {"a": 13.459, "b": 6.716, "c": 7.272}, "sites": [["Rb", "8e", 0.1768, 0, 0], ["C", "4c", 0, 0.2488, 0.25], ["C", "8g", 0.0901, 0.5421, 0.25], ["O", "4c", 0, 0.0594, 0.25], ["O", "8g", 0.1679, 0.6456, 0.25], ["N", "4c", 0, 0.6402, 0.25], ["N", "8g", 0.0901, 0.3427, 0.25], ["H", "4c", 0, 0.792, 0.25]], "relaxed_in": "r²SCAN", "starting_structure": "a calculated one from the Open Quantum Materials Database"}, "values": {"filled_shells": {"Rb 4p": {"electrons_per_atom": 6.0, "centre_eV": -8.76, "lower_mark_eV": -9.1, "upper_mark_eV": -8.3}, "C 2p": {"electrons_per_atom": 1.8, "centre_eV": -5.97, "lower_mark_eV": -9.8, "upper_mark_eV": -3.5}, "O 2p": {"electrons_per_atom": 4.8, "centre_eV": -2.41, "lower_mark_eV": -6.1, "upper_mark_eV": -0.2}, "N 2p": {"electrons_per_atom": 3.9, "centre_eV": -3.68, "lower_mark_eV": -9.9, "upper_mark_eV": -0.2}, "H 1s": {"electrons_per_atom": 0.5, "centre_eV": -8.03, "lower_mark_eV": -10.4, "upper_mark_eV": -4.7}}, "shares_within_0.3_eV_of_the_valence_band_top_percent": {"O 2p": 48, "N 2p": 46, "C 2p": 1, "the rest": 4}, "shares_within_0.3_eV_of_the_conduction_band_bottom_percent": {"C 2p": 56, "O 2p": 22, "N 2p": 13, "the rest": 9}, "shares_of_the_highest_filled_state_percent": {"N 2p": 57, "O 2p": 40, "C 2p": 2, "the rest": 1}, "shares_of_the_lowest_empty_state_percent": {"C 2p": 57, "O 2p": 24, "N 2p": 12, "the rest": 7}}, "ground_state": {"method": "r²SCAN", "program": "our DFT code", "energy_above_hull_meV_per_atom": 0, "magnetic_order": "none"}, "notes_on_the_results": {"notes": ["What a shell has below the lowest energy that is counted, as in the 2s bands of N, O and F, is left out, so its count can be short. That limit may run through a band here, so the marks and centres of H 1s may depend on it.", "The highest energy at which Rb 4p holds most of the states is −8.29 eV, with no empty range between that and the next filled states."]}, "run_times": {"this_property": ["Our DFT code, r²SCAN single point with density of states (24 atoms, 4×4×4 k-mesh, 648-point k-mesh for the density of states): 41 s on 16 vCPUs (Intel Xeon)."]}}